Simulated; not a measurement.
{"title": "A matched pair for the selective deposition of Ru: Ru(EtCp)₂, with benzotriazole as the inhibitor, on Ru(0001) and on SiOCH", "precursor": "Ru(EtCp)₂ [bis(ethylcyclopentadienyl)ruthenium]", "inhibitor": "benzotriazole", "series": ["Selective deposition: Ru(EtCp)₂ [bis(ethylcyclopentadienyl)ruthenium], after each inhibitor, on two surfaces. The first is bare Ru(0001), and the second is methylated amorphous SiO₂ (a model of SiOCH), with 2.8 Si–CH₃ and 1.4 OH per nm²"], "method": "Plane-wave PAW DFT, on periodic slabs. Learned potentials quenched any glass and proposed the poses and paths, and r²SCAN+rVV10 refined the lowest, so it gives the structures, bond lengths and charges. The other functionals' energies are single points on those structures, with hybrids only where the slab has a gap. A lower pose or path may exist, and only a few sorts of first reaction were searched. On a layer those were up to three sorts at what is left of the surface, and one attack on the inhibitor.", "known_errors": "Such calculations failed our test of whether they predict a measured selectivity. A kinetic rule, which we fixed beforehand, turned their energies into a call of growth on one surface, on the other, or with no selectivity. It was right for 22 of 50 published cases (44%), where always saying “no selectivity” is right for 25. Of the 25 selective cases it got 6 and had 3 backwards, and it called 9 of the other 25 selective. Where all the functionals agreed it was right for 19 of 38. On 24 further cases it got 11, as does that same guess. This tests the slabs, the energies and that rule together, and says nothing of any one energy's accuracy. The simpler comparisons of rates that are given here weren't tested themselves, and neither they nor the methods' agreement should be read as a forecast of whether or where a film grows. Each surface is one small, ideal patch, which is taken to stay as it is. A rate is that of the most reactive site that was found, however scarce, so a face with few such sites can seem as reactive as one with many. Steps, grain boundaries, dirt, later reactions, the precursor's decomposition in the gas and the growth of nuclei are left out, so a ratio of first steps' rates isn't a film's selectivity. This method's transition states missed our check against measurements: r²SCAN+rVV10 put 18 of 19, mostly of small molecules on silicon and metals, lower against the gas than experiments do, and was off by 0.38 eV on average (76% of their mean size, or 3.7 decades in a rate at 250 °C), and rev-vdW-DF2 by 0.30 eV (59%). A second check judged r²SCAN+rVV10's mean errors by pass marks that we fixed beforehand. Its measurements are mostly of small molecules, and its desorptions mostly of weakly bound ones, near 200 K. The 55 free-energy barriers to desorption from metals were 22% off, mostly too high, which passes, but is no better than guessing one value for all (rev-vdW-DF2 was 30% off, mostly too low, and misses). Without Au and Ag r²SCAN+rVV10's error is 32%, which would miss. The 31 on bare oxides and graphite were 18% off, which passes (rev-vdW-DF2 was 29% off, and misses). The 20 prefactors of desorption were 1.5 decades off, mostly too high, which only just passes, but is no better than guessing one value for all. The 16 free-energy barriers to a first reaction on metals were 26% off, mostly too low, which misses (rev-vdW-DF2 was 26% off, mostly too low, and misses). The 14 free-energy barriers to a layer's decomposition on metals were 51% off, mostly too high, which misses, and is no better than guessing one value for all (rev-vdW-DF2 was 50% off, and misses). The worst was four times too high, in a perfect layer that left its fragments no free site, and 3 more layers gave no value. The 10 chances that a precursor reacts at a collision were 4.2 decades off, too high in 8, which misses, and is no better than guessing one value for all (rev-vdW-DF2 was 4.0 decades off, too high in 8, and misses). About half of those references are our estimates from the dose that saturates a face, whereas the calculation is for its best site. The 12 chances that H₂ or CH₄ reacts at a collision with a metal were 1.6 decades off, too high in 12, which passes (rev-vdW-DF2 was 1.0 decades off, too high in 10, and passes). The 43 full layers' densities were 27% off, which misses. On metals the outcome was right for 42 of 43 molecules that react on heating, and 18 of 27 that leave whole, which misses. Another 5 of its slowest cases hadn't ended. No rate was checked for a precursor of Mo, Ru or Hf, on a native oxide, or for any precursor on a layer. The SiOCH slab may not be in its lowest form. ", "definitions": "Energies are electronic ones, in eV, with no zero-point term. A binding energy, a top and a reaction energy count from the surface and the molecule apart, and are negative where they lie lower. A reaction's top is its highest saddle, or what stands in for one, and its products may lie higher still. Its barrier is that top above the whole molecule's bound state, as it's given. No barrier was searched between that state and the gas or a path's start, so the desorption barrier is taken as the binding's size. A reaction's values are those of the site where its path was followed, and its product may lie lower at another. A table of the fastest reaction's rates takes each method's own fastest at each temperature. But on a layer each reaction's way in from the gas was followed too, and gives the top where it's the harder step. A star marks what is bound to the surface, and ·H a molecule or ligand that has taken up a hydrogen.", "rates": {"about": "Rates are by transition-state theory, from each named method's energies on r²SCAN+rVV10's structures, with a value for each temperature. The spread is the range of the methods' logarithms. rev-vdW-DF2 and optB88-vdW are close kin, so their agreement shows little. Gases are ideal, with their translation, rigid rotation, symmetry number and spin. Calculated vibrations are r²SCAN+rVV10's harmonic ones, of the whole molecule and of the surface's light atoms that it engages. A small imaginary one counts as real, and any under 50 cm⁻¹ is raised to that. Estimated vibrations come from a rule of ours, which turns a gas's rigid motions into soft vibrations and is fitted to calculated ones, so their prefactors are only typical ones. On 919 calculated states, most of them outside that fit, it misses the free energy's thermal part by 12% on average (about 13-fold in a rate at 280 °C), and by far more with bulky ligands, so it's shifted to match a like calculated state where there is one. For a bulky precursor that is bonded or reacting on an insulator's layer, that shift instead comes from fits of ours to how tightly its structure is held, made on about 4,000 calculated states. With each face left out in turn, they miss those states' thermal part by 5% on average (about threefold in a rate at 250 °C). They're less sure in the most crowded states, and at a top that is no saddle. On a conductor's layer the same fits are used, and are less sure, since they were made on insulators. They're corrected there by half of their mean miss on the clean face, for that precursor or else for others. Every site is taken to cover 0.2 nm², to match the calculated one, to ignore its neighbours and to trap each molecule that strikes it while it's empty. Desorption follows from that by detailed balance. “At once” marks a constant over kT/h, about 10¹³ s⁻¹, where this theory fails and no spread is given. A reaction's rate is how fast an unreacted site is converted for good, if that were its only reaction. A product can fall back until its by-product leaves, or until a further step uses it up, which is assumed to take a second. Only the time that a site spends unreacted is counted, so a rate can exceed that step's. An H atom that splits off an arriving molecule on a metal is assumed not to return. The rate includes the wait for a molecule, so it can't exceed the collisions, and methods that all reach that limit may still differ on the barrier. Tunnelling, other conformers and a weakly bound molecule's free gliding are left out, so the spread isn't the whole error. These are single steps on an ideal face, and not rates of growth.", "celsius": [150, 250, 350], "pressures_Pa": {"precursor": 10, "inhibitor": 100}}, "surfaces": {"Ru(0001)": {"is": "bare Ru(0001)", "work_function_eV": {"r²SCAN+rVV10": 5.15}}, "SiOCH": {"is": "methylated amorphous SiO₂ (a model of SiOCH), with 2.8 Si–CH₃ and 1.4 OH per nm²", "note": "This is one patch of 1.5 nm² of one glass, whose sites differ from each other and from other patches'. It has strained small rings, and hollows about 5 Å deep. Its methyls are all on top, where a real low-k film also has them inside, and often pores.", "slab's_band_edges_from_the_vacuum_eV": {"r²SCAN+rVV10": {"highest_filled": -7.73, "lowest_empty": -1.43}, "HSE06-D3(BJ)": {"highest_filled": -8.57, "lowest_empty": -1.24}}}}, "precursor_on_the_clean_surfaces": {"Ru(0001)": {"cell": "1.01 nm², 64 atoms before the gas, 3×3 k-points and 510 eV", "doubts": ["Some of these results are doubtful; see the notes after them."], "whole_molecule": {"held_by": "3 bonds between its Ru and the face's Ru and 5 bonds between its C and the face's Ru", "shortest_distances_Å": {"its Ru to the face's Ru": 2.56, "its C to the face's Ru": 2.14}, "its_most_stretched_bond": "Ru–C, by 114%", "bader_charge_of_the_bound_molecule_e": -0.38, "binding_energy_eV": {"r²SCAN+rVV10": -3.15, "rev-vdW-DF2": -2.7, "optB88-vdW": -2.62, "spread": "0.53 eV (17%)"}, "vibrations": "calculated", "desorption": {"log10_prefactor_per_second_at_250_C": 18.1, "log10_rate_constant_per_second": {"r²SCAN+rVV10": [-20.3, -13.0, -8.0], "rev-vdW-DF2": [-15.0, -8.6, -4.3], "optB88-vdW": [-14.0, -7.9, -3.7], "spread": [6.3, 5.1, 4.3]}}}, "fastest_reaction_by_r²SCAN+rVV10_at_250_C": {"equation": "Ru(EtCp)₂ → C₁₄H₁₇Ru* + H*, by C–H scission", "doubts": ["Its top is the highest structure on the lowest way through all that DFT's search calculated, and may be no true saddle.", "Some of these results are doubtful; see the notes after them."], "sort": "scission of one of its C–H bonds", "lengths_at_its_top_Å": {"C–H, parting": 1.44}, "bader_charge_of_the_gas's_atoms_at_its_end_e": -0.59, "barrier_eV": {"r²SCAN+rVV10": 0.21, "rev-vdW-DF2": 0.18, "optB88-vdW": 0.22, "spread": "0.04 eV (19%)"}, "reaction_energy_eV": {"r²SCAN+rVV10": -3.94, "rev-vdW-DF2": -3.44, "optB88-vdW": -3.31, "spread": "0.63 eV (16%)"}, "vibrations": "calculated", "log10_prefactor_per_second_at_250_C": 13.0, "notes_on_the_results": {"doubts": ["An approximate top stands in for its transition state, so its rate is rough.", "On its path the molecule comes near its periodic image, so the values include that contact."]}}, "log10_rate_of_the_fastest_reaction_per_site_per_second": {"r²SCAN+rVV10": [4.2, 4.1, 4.1], "rev-vdW-DF2": [4.2, 4.1, 4.1], "optB88-vdW": [4.2, 4.1, 4.1], "spread": [0.0, 0.0, 0.0]}, "other_reactions": [{"equation": "Ru(EtCp)₂ → Ru(EtCp)* + EtCp*", "no_result": "DFT followed it, but its top, its product or its rate was unsound, so its values are left out. As calculated it wasn't clearly faster than those that are given, though it might be."}], "notes_on_the_results": {"doubts": ["The bound molecule comes within 2.3 Å of its periodic image, so its energy includes that contact.", "The bound molecule has a bond far longer than in the gas (Ru–C, by 114%), so it's only loosely called whole. Its binding, and the barriers that count from it, are those of a molecule that has already opened or partly come apart."]}}, "SiOCH": {"cell": "1.45 nm², 109 atoms before the gas, 1×1 k-points and 540 eV", "whole_molecule": {"held_by": "no bond or hydrogen bond, going by distances", "shortest_distances_Å": {"its C to the face's H": 2.1}, "bader_charge_of_the_bound_molecule_e": 0.03, "binding_energy_eV": {"r²SCAN+rVV10": -0.84, "rev-vdW-DF2": -0.77, "optB88-vdW": -1.1, "HSE06-D3(BJ)": -0.97, "ωB97M-V": -0.9, "spread": "0.33 eV (39%)"}, "vibrations": "calculated", "desorption": {"log10_prefactor_per_second_at_250_C": 17.3, "log10_rate_constant_per_second": {"r²SCAN+rVV10": [8.6, 10.3, 11.4], "rev-vdW-DF2": [9.3, 10.9, 11.9], "optB88-vdW": [5.5, 7.8, 9.3], "HSE06-D3(BJ)": [7.0, 9.0, 10.3], "ωB97M-V": [7.8, 9.6, 10.8], "spread": [3.8, 3.1, 2.6]}}}, "fastest_reaction_by_r²SCAN+rVV10_at_250_C": {"equation": "O–H* + Ru(EtCp)₂ → O–Ru(EtCp)* + EtCpH", "doubts": ["Some of these results are doubtful; see the notes after them."], "sort": "exchange of its EtCp with the face's O–H", "lengths_at_its_top_Å": {"O–H, parting": 1.24, "H–C, forming": 1.35, "Ru–O, forming": 2.17}, "barrier_eV": {"r²SCAN+rVV10": 2.02, "rev-vdW-DF2": 1.98, "optB88-vdW": 1.91, "HSE06-D3(BJ)": 2.21, "ωB97M-V": 2.35, "spread": "0.44 eV (22%)"}, "reaction_energy_with_the_by_product_in_the_gas_eV": {"r²SCAN+rVV10": 1.98, "rev-vdW-DF2": 1.89, "optB88-vdW": 1.57, "HSE06-D3(BJ)": 1.96, "ωB97M-V": 2.02, "spread": "0.45 eV (23%)"}, "desorption_barrier_of_the_by_product_eV": {"r²SCAN+rVV10": 1.73, "rev-vdW-DF2": 1.62, "optB88-vdW": 1.71, "HSE06-D3(BJ)": 1.57, "ωB97M-V": 1.57, "spread": "0.16 eV (9%)"}, "vibrations": "calculated", "log10_prefactor_per_second_at_250_C": 12.2, "notes_on_the_results": {"doubts": ["A stretch of its way has no located saddle, and a higher one may lie there."]}}, "log10_rate_of_the_fastest_reaction_per_site_per_second": {"r²SCAN+rVV10": [-18.6, -14.5, -11.5], "rev-vdW-DF2": [-17.8, -13.6, -10.9], "optB88-vdW": [-13.9, -10.6, -8.3], "HSE06-D3(BJ)": [-18.7, -14.3, -11.4], "ωB97M-V": [-19.5, -15.1, -12.5], "spread": [5.6, 4.5, 4.2]}}}, "inhibitor_on_the_clean_surfaces": {"Ru(0001)": {"cell": "1.01 nm², 64 atoms before the gas, 3×3 k-points and 510 eV", "whole_molecule": {"held_by": "3 bonds between its N and the face's Ru and 6 bonds between its C and the face's Ru", "shortest_distances_Å": {"its N to the face's Ru": 2.11, "its C to the face's Ru": 2.19}, "its_most_stretched_bond": "N–N, by 10%", "bader_charge_of_the_bound_molecule_e": -0.93, "binding_energy_eV": {"r²SCAN+rVV10": -3.14, "rev-vdW-DF2": -2.73, "optB88-vdW": -2.46, "spread": "0.68 eV (22%)"}, "vibrations": "calculated", "desorption": {"log10_prefactor_per_second_at_250_C": 19.4, "log10_rate_constant_per_second": {"r²SCAN+rVV10": [-18.5, -11.2, -6.3], "rev-vdW-DF2": [-13.5, -7.2, -3.0], "optB88-vdW": [-10.3, -4.6, -0.8], "spread": [8.2, 6.6, 5.5]}}}, "fastest_reaction_by_r²SCAN+rVV10_at_250_C": {"equation": "benzotriazole → C₆H₅N₃*, with its ring open", "doubts": ["Some of these results are doubtful; see the notes after them."], "sort": "scission of its N–N bond", "lengths_at_its_top_Å": {"N–N, parting": 1.95}, "bader_charge_of_the_gas's_atoms_at_its_end_e": -1.55, "barrier_eV": {"r²SCAN+rVV10": 0.22, "rev-vdW-DF2": 0.16, "optB88-vdW": 0.12, "spread": "0.10 eV (45%)"}, "top_eV": {"r²SCAN+rVV10": -2.93, "rev-vdW-DF2": -2.57, "optB88-vdW": -2.34, "spread": "0.59 eV (20%)"}, "vibrations": "calculated", "log10_prefactor_per_second_at_250_C": 13.4, "notes_on_the_results": {"doubts": ["Its reaction energy is that of a lower form of the product, to which no way was calculated."]}}, "log10_rate_of_the_fastest_reaction_per_site_per_second": {"r²SCAN+rVV10": [5.4, 5.3, 5.3], "rev-vdW-DF2": [5.4, 5.3, 5.3], "optB88-vdW": [5.4, 5.3, 5.3], "spread": [0.0, 0.0, 0.0]}, "other_reactions": [{"equation": "benzotriazole → C₆H₄N₃* + H*, by N–H scission", "doubts": ["Some of these results are doubtful; see the notes after them."], "r²SCAN+rVV10": {"top_eV": -2.46}, "notes_on_the_results": {"doubts": ["Its reaction energy is that of a lower form of the product, to which no way was calculated."]}}, {"equation": "benzotriazole → C₆H₄N₃* + H*, by C–H scission", "r²SCAN+rVV10": {"top_eV": -2.23}}]}, "SiOCH": {"cell": "1.45 nm², 109 atoms before the gas, 1×1 k-points and 540 eV", "whole_molecule": {"held_by": "1 hydrogen bond between its N and the face's H and 1 hydrogen bond between its H and the face's O", "shortest_distances_Å": {"its N to the face's H": 1.69, "its H to the face's O": 1.96}, "bader_charge_of_the_bound_molecule_e": 0.05, "binding_energy_eV": {"r²SCAN+rVV10": -0.94, "rev-vdW-DF2": -0.9, "optB88-vdW": -1.05, "HSE06-D3(BJ)": -1.02, "ωB97M-V": -0.94, "spread": "0.15 eV (16%)"}, "vibrations": "calculated", "desorption": {"log10_prefactor_per_second_at_250_C": 17.7, "log10_rate_constant_per_second": {"r²SCAN+rVV10": [7.6, 9.6, 10.9], "rev-vdW-DF2": [8.1, 9.9, 11.2], "optB88-vdW": [6.3, 8.5, 10.0], "HSE06-D3(BJ)": [6.7, 8.8, 10.2], "ωB97M-V": [7.7, 9.6, 10.9], "spread": [1.8, 1.4, 1.2]}}}, "fastest_reaction_by_r²SCAN+rVV10_at_250_C": {"equation": "OH* + benzotriazole → C₆H₄N₃* + H₂O", "sort": "condensation of its N–H with the face's O–H group", "lengths_at_its_top_Å": {"N–H, parting": 1.44, "Si–O, parting": 1.81, "H–O, forming": 1.08, "Si–N, forming": 1.95}, "barrier_eV": {"r²SCAN+rVV10": 1.37, "rev-vdW-DF2": 1.4, "optB88-vdW": 1.46, "HSE06-D3(BJ)": 1.5, "ωB97M-V": 1.5, "spread": "0.13 eV (9%)"}, "top_eV": {"r²SCAN+rVV10": 0.43, "rev-vdW-DF2": 0.5, "optB88-vdW": 0.41, "HSE06-D3(BJ)": 0.48, "ωB97M-V": 0.56, "spread": "0.15 eV (35%)"}, "reaction_energy_with_the_by_product_in_the_gas_eV": {"r²SCAN+rVV10": 0.33, "rev-vdW-DF2": 0.31, "optB88-vdW": 0.18, "HSE06-D3(BJ)": 0.25, "ωB97M-V": 0.31, "spread": "0.15 eV (45%)"}, "desorption_barrier_of_the_by_product_eV": {"r²SCAN+rVV10": 0.31, "rev-vdW-DF2": 0.25, "optB88-vdW": 0.3, "HSE06-D3(BJ)": 0.26, "ωB97M-V": 0.28, "spread": "0.06 eV (19%)"}, "vibrations": "calculated", "log10_prefactor_per_second_at_250_C": 11.6}, "log10_rate_of_the_fastest_reaction_per_site_per_second": {"r²SCAN+rVV10": [-6.4, -5.4, -4.6], "rev-vdW-DF2": [-7.2, -6.0, -5.2], "optB88-vdW": [-6.2, -5.1, -4.5], "HSE06-D3(BJ)": [-7.0, -5.8, -5.0], "ωB97M-V": [-7.9, -6.6, -5.7], "spread": [1.7, 1.5, 1.2]}, "other_reactions": [{"equation": "benzotriazole → C₆H₄N₃* + H*, by N–H scission, opening one of the face's Si–O bonds", "r²SCAN+rVV10": {"top_eV": 0.94}, "notes_on_the_results": {"doubts": ["At 250 °C its product mostly falls back."]}}]}}, "inhibitor_layers": {"Ru(0001)": {"form": "a layer of C₆H₅N₃ from benzotriazole, held by N–Ru and C–Ru bonds (benzotriazole → C₆H₅N₃*)", "molecules_in_the_cell": 3, "molecules_per_nm2": 1.9, "height_Å": 3.2, "bonds_to_the_face": {"C–Ru": {"for_each_molecule": 4.3, "mean_Å": 2.31}, "N–Ru": {"for_each_molecule": 6.0, "mean_Å": 2.07}}, "share_of_the_face_hidden_from_above": 0.8, "widest_opening_from_above_Å": 3.4, "widest_opening_with_one_missing_Å": 5.8, "energy_of_adding_the_first_eV": {"r²SCAN+rVV10": -4.78, "rev-vdW-DF2": -4.21, "optB88-vdW": -3.9, "spread": "0.88 eV (18%)"}}, "SiOCH": {"form": "a layer of C₆H₄N₃ from benzotriazole, held by N–Si bonds, in place of some of the face's OH (benzotriazole + OH* → C₆H₄N₃* + H₂O)", "doubts": ["Some of these results are doubtful; see the notes after them."], "molecules_in_the_cell": 1, "molecules_per_nm2": 0.7, "height_Å": 3.7, "bonds_to_the_face": {"N–Si": {"for_each_molecule": 1.0, "mean_Å": 1.77}}, "share_of_the_face_hidden_from_above": 0.22, "widest_opening_from_above_Å": 10.3, "face's_protons_left_in_the_cell": {"O–H": 1}, "energy_of_adding_the_first_eV": {"r²SCAN+rVV10": 0.33, "rev-vdW-DF2": 0.31, "optB88-vdW": 0.18, "HSE06-D3(BJ)": 0.25, "ωB97M-V": 0.31, "spread": "0.15 eV (45%)"}, "notes_on_the_results": {"doubts": ["By r²SCAN+rVV10 this form wouldn't be taken up in 100 s at 100 Pa and then stay for a second, between 100 and 300 °C, so the layer may not form.", "The layer that we call full hides 22% of the face, not counting the face's own groups, and has an opening 10.3 Å wide. Molecules in another form might fill that.", "At 200 °C, with the inhibitor at 100 Pa and what it gives off at 0.1 Pa, this layer's free energy is about 0.2 eV a cell above that of the clean face, by r²SCAN+rVV10 and a lone molecule's thermal terms. So it would fill only with more of the inhibitor, or less of that gas."]}}}, "precursor_on_a_full_layer": {"Ru(0001)": {"cell": "1.57 nm², with 142 atoms in the slab and its layer, 2×2 k-points and a cutoff of 510 eV", "not_searched": ["No further reaction was searched, since in the learned potential the precursor reacts freely with the face itself."], "whole_molecule": {"held_by": "no bond or hydrogen bond, going by distances", "shortest_distances_Å": {"its H to the face's Ru": 2.76}, "height_of_its_Ru_above_the_undisturbed_layer's_highest_heavy_atom_Å": 1.9, "bader_charge_of_the_bound_molecule_e": -0.02, "binding_energy_eV": {"r²SCAN+rVV10": -1.15, "rev-vdW-DF2": -0.95, "optB88-vdW": -1.22, "spread": "0.27 eV (23%)"}, "vibrations": "estimated", "desorption": {"log10_prefactor_per_second_at_250_C": 18.2, "log10_rate_constant_per_second": {"r²SCAN+rVV10": [5.9, 8.3, 9.8], "rev-vdW-DF2": [8.3, 10.2, 11.5], "optB88-vdW": [5.0, 7.6, 9.3], "spread": [3.3, 2.6, 2.2]}}}, "fastest_reaction_by_r²SCAN+rVV10_at_250_C": {"equation": "Ru(EtCp)₂ → C₁₄H₁₇Ru* + H*, by C–H scission", "doubts": ["Some of these results are doubtful; see the notes after them."], "sort": "scission of one of its C–H bonds", "lengths_at_its_top_Å": {"C–H, parting": 1.54}, "barrier_eV": {"r²SCAN+rVV10": 0.53, "rev-vdW-DF2": 0.63, "optB88-vdW": 0.76, "spread": "0.23 eV (43%)"}, "top_eV": {"r²SCAN+rVV10": -0.62, "rev-vdW-DF2": -0.32, "optB88-vdW": -0.46, "spread": "0.30 eV (48%)"}, "reaction_energy_eV": {"r²SCAN+rVV10": -1.17, "rev-vdW-DF2": -0.78, "optB88-vdW": -0.9, "spread": "0.39 eV (33%)"}, "vibrations": "estimated", "log10_prefactor_per_second_at_250_C": 12.7, "notes_on_the_results": {"doubts": ["By r²SCAN+rVV10 at 250 °C its H could return within a second, so its rate holds only if that H is carried off."]}}, "log10_rate_of_the_fastest_reaction_per_site_per_second": {"r²SCAN+rVV10": [4.2, 4.1, 3.9], "rev-vdW-DF2": [3.5, 2.6, 1.9], "optB88-vdW": [4.1, 3.7, 3.0], "spread": [0.7, 1.5, 2.0]}}, "SiOCH": "It wasn't calculated, since this layer isn't shown to stay at any of these temperatures, by any of the methods."}, "precursor_on_a_layer_with_one_molecule_missing": {"Ru(0001)": {"cell": "1.57 nm², with 128 atoms in the slab and its layer, 2×2 k-points and a cutoff of 510 eV", "not_searched": ["No further reaction was searched, since in the learned potential the precursor reacts freely with the face itself."], "whole_molecule": {"held_by": "bonding of its Ru to the face's Ru and bonding of its C to the face's Ru", "shortest_distances_Å": {"its C to the face's Ru": 2.17, "its Ru to the face's Ru": 2.56}, "height_of_its_Ru_above_the_undisturbed_layer's_highest_heavy_atom_Å": -0.1, "bader_charge_of_the_bound_molecule_e": -0.42, "binding_energy_eV": {"r²SCAN+rVV10": -1.41, "rev-vdW-DF2": -1.06, "optB88-vdW": -1.23, "spread": "0.35 eV (25%)"}, "vibrations": "estimated", "desorption": {"log10_prefactor_per_second_at_250_C": 19.3, "log10_rate_constant_per_second": {"r²SCAN+rVV10": [2.8, 6.0, 8.1], "rev-vdW-DF2": [7.0, 9.3, 10.9], "optB88-vdW": [5.0, 7.7, 9.6], "spread": [4.2, 3.3, 2.8]}}}, "fastest_reaction_by_r²SCAN+rVV10_at_250_C": {"equation": "Ru(EtCp)₂ → C₁₄H₁₇Ru* + H*, by C–H scission", "sort": "scission of one of its C–H bonds", "lengths_at_its_top_Å": {"C–H, parting": 1.41}, "barrier_eV": {"r²SCAN+rVV10": 0.1, "rev-vdW-DF2": 0.1, "optB88-vdW": 0.16, "spread": "0.06 eV (60%)"}, "top_eV": {"r²SCAN+rVV10": -1.31, "rev-vdW-DF2": -0.96, "optB88-vdW": -1.06, "spread": "0.35 eV (27%)"}, "reaction_energy_eV": {"r²SCAN+rVV10": -2.09, "rev-vdW-DF2": -1.67, "optB88-vdW": -1.76, "spread": "0.42 eV (20%)"}, "vibrations": "estimated", "log10_prefactor_per_second_at_250_C": 12.6}, "log10_rate_of_the_fastest_reaction_per_site_per_second": {"r²SCAN+rVV10": [4.2, 4.1, 4.1], "rev-vdW-DF2": [4.2, 4.1, 4.1], "optB88-vdW": [4.2, 4.1, 4.1], "spread": [0.0, 0.0, 0.0]}}, "SiOCH": "It wasn't calculated, since this layer isn't shown to stay at any of these temperatures, by any of the methods."}, "comparison": {"about": "These are calculated steps on ideal slabs, and no forecast of whether or where a film grows, even where the methods agree. A rule that we built on such steps called 22 of 50 published cases of selective deposition rightly (44%), where always saying “no selectivity” gets 25. What follows comes from the same states as the rates above. The precursor's uptake is how often an empty site gains it for at least a second. Where the bound molecule stays that long, every collision is assumed to count, less any that a calculated saddle before that state turns back. Otherwise it's the collisions times the chance of its likeliest reaction that leaves its central atom there. It has a range where a product can fall back or carry that atom off, or where the whole molecule, if it ignored its neighbours, would fill most sites but leaves within a second, as the further step that uses that state up takes a second or no time. Where r²SCAN+rVV10 has a by-product leave within that second, its calculated exit is the further step, and gives no range. By our own criterion the inhibitor stays where a lone molecule takes the layer's form within 100 s at 100 Pa, and then can't return to the gas within a second. A form that loses an H to a metal, or an acidic one to a bare metallic nitride's N or a metal's adsorbed O (whose hop to the metal is assumed), stays instead unless it's over 0.2 eV uphill in free energy, with that H adsorbed or gone as H₂ at 0.1 Pa, and always where we lack the H's energy. The layer is then taken to be complete, unless heat removes one of its molecules, or takes one over the top of a scission on a metal (other than a β hydrogen's), within a second, which may only thin it, and the precursor then has no rate. Nor has it where a form that wouldn't last crosses such a top, or loses one of two fragments other than H, sooner than it returns to the gas. Otherwise, where no form stays the surface is taken to be clean, though a few molecules may still break there, and where only another form does, whose layer wasn't calculated, the precursor has no rate. A layer is full by our own cut-off on what a further molecule gains, and a missing molecule's site is as it was before the inhibitor came. Further bonds, cross-links and reactions of a molecule's leftover ligands are left out, and only a few sorts of loss were searched. A form that has given off a by-product is assumed not to return, though on a hydroxylated oxide it might, by taking a neighbouring OH's proton.", "the_inhibitor's_fate": {"Ru(0001)": {"note": "These leave out its decomposition, which has no calculated rate.", "r²SCAN+rVV10": ["stays unless it decomposes", "stays unless it decomposes", "stays unless it decomposes"], "rev-vdW-DF2": ["stays unless it decomposes", "stays unless it decomposes", "stays unless it decomposes"], "optB88-vdW": ["stays unless it decomposes", "stays unless it decomposes", "stays unless it decomposes"]}, "SiOCH": {"r²SCAN+rVV10": ["reacts too slowly to stay", "reacts too slowly to stay", "reacts too slowly to stay"], "rev-vdW-DF2": ["reacts too slowly to stay", "reacts too slowly to stay", "reacts too slowly to stay"], "optB88-vdW": ["reacts too slowly to stay", "reacts too slowly to stay", "reacts too slowly to stay"], "HSE06-D3(BJ)": ["reacts too slowly to stay", "reacts too slowly to stay", "reacts too slowly to stay"], "ωB97M-V": ["reacts too slowly to stay", "reacts too slowly to stay", "reacts too slowly to stay"]}}, "log10_of_the_precursor's_uptake_on_Ru(0001)_over_that_on_SiOCH": {"without the inhibitor": {"r²SCAN+rVV10": ["18.8 to 22.8", 18.6, 15.6], "rev-vdW-DF2": ["19.1 to 22.0", 17.8, 15.0], "optB88-vdW": ["14.4 to 18.1", 14.7, 12.4], "spread": [4.7, 3.9, 3.2]}}, "at_250_C": {"the inhibitor": "By r²SCAN+rVV10, on Ru(0001) the inhibitor stays unless it decomposes, and on SiOCH it reacts too slowly to stay. On Ru(0001) one more molecule would still lower the free energy, by about 0.9 eV, so a real layer is probably denser, and may block better. On Ru(0001) no rate is given for the layer's loss by heat or H₂. The film's own surface is like Ru(0001), so in this model further doses of the inhibitor would fare on the film as they do there.", "without the inhibitor": "By r²SCAN+rVV10, on Ru(0001) the precursor binds by 3.2 eV and stays, and is assumed to be taken up at every collision, which is an upper limit, as any barrier on its way in is left out. On Ru(0001) its bound state already has a bond far longer than in the gas, and so is partly reacted. On SiOCH the precursor is taken up by reacting (O–H* + Ru(EtCp)₂ → O–Ru(EtCp)* + EtCpH), at under 10^-10 s⁻¹. On SiOCH part of that reaction's way has no calculated top, so the rate may be too high. Its calculated uptake is at least tenfold faster on Ru(0001) by all 3 methods."}}, "run_times": {"about": "Measured hours of all the calculations that this pair draws on, most of which other records share. A card is a GPU.", "programs": ["dft", "dft", "PET-MAD-S 1.6.0", "simple-dftd3 1.7"], "r²SCAN+rVV10": {"core_hours": 1454.95, "card_hours": 0.3}, "rev-vdW-DF2": {"core_hours": 122.55}, "optB88-vdW": {"core_hours": 97.0}, "HSE06-D3(BJ)": {"core_hours": 0.33, "card_hours": 0.09}, "ωB97M-V": {"core_hours": 1.08, "card_hours": 0.21}, "searches, and other runs": {"core_hours": 398.36, "card_hours": 0.22}}}